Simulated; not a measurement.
{"formula": "La12SnSi5", "space_group": "Immm", "property": "a calculation that gave no result", "of": {"calculation": "the spins' linear response", "settings": {"transition": "Néel", "functional": "r2SCAN"}}, "method": {"name": "the spins' linear response, for the crystal as relaxed in r²SCAN", "program": "dft"}, "caution": "The crystal's structure or ground state is in some doubt; see the notes after the results.", "structure": {"cell": {"a": 9.837, "b": 10.24, "c": 10.957}, "sites": [["La", "8l", 0, 0.1989, 0.2725], ["La", "8m", 0.2914, 0, 0.1816], ["La", "8n", 0.2337, 0.3165, 0], ["Sn", "2a", 0, 0, 0], ["Si", "2c", 0.5, 0.5, 0], ["Si", "4h", 0, 0.382, 0.5], ["Si", "4j", 0.5, 0, 0.3909]], "relaxed_in": "r²SCAN", "starting_structure": "a calculated one from the Alexandria database"}, "ground_state": {"method": "r²SCAN", "program": "dft", "energy_above_hull_meV_per_atom": 21, "magnetic_order": "antiferromagnetic", "kind_of_order_is_decided_in_this_method": false}, "notes_on_the_results": {"notes": ["The calculation in r²SCAN gave no ordering temperature. The response couldn't be completed, as happens where a moment dies on the finer mesh or the state is unstable, so there are no values.", "The remaining notes are on the crystal's structure and ground state.", "The magnetic order is undecided, since the lowest states are too close to rank with confidence. Only some starts reach its moments, and DFT often gives such a metal moments that the real one lacks, so this one's may not be real."]}, "run_times": {"this_calculation": ["r²SCAN single point (18 atoms, 3×3×3 k-mesh, spin-polarised, light settings): 70 s on 4 vCPUs (AMD EPYC).", "r²SCAN single point with exchange couplings, stopped by an error (18 atoms, 192 k-points, spin-polarised): 3.2 min on 32 vCPUs (AMD EPYC).", "Together these used 1.8 vCPU-hours."]}}